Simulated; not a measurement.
{"formula": "Ti2NbAuC", "space_group": "P4/mmm", "property": "optical response and colour of a metal", "method": {"name": "r²SCAN", "program": "dft", "known_error": "In our tests on 21 metals, its reflectance near 633 nm missed the measured one by 4 percentage points in the median, but by 19 to 28 in copper, TiN and AuAl₂, and in an earlier test by 38 in VN."}, "notes": ["The spectrum is that of independent particles, without local fields or spin–orbit coupling. The free electrons' damping isn't calculated, but taken as 0.1 eV. The transitions between bands are smeared by 0.1 eV, and their lifetimes, which would smooth peaks and dips, are left out.", "A reflectance is a flat surface's at normal incidence, and the colour is that of its mirror reflection in daylight. They and ε are means over polarisations. The film is free-standing and has that mean ε, and the sunlight is AM1.5G. The sphere is far smaller than the wavelength, and a value for a range is a mean over photon energy. The dip is the lowest clear local minimum from 390 to 750 nm, and its place is only rough.", "r²SCAN puts the filled d bands of Au too high, so any transitions from them begin too low, in a true metal by some tenths of an eV. These are the figures of the magnetic order that is given, and can change much with that order. The plasma energy and colour can be far off if the moments are false.", "The lowest plasmon is taken as the first energy at which ε₁ rises through zero with an ε₂ under 2, or under 5 if that zero is sharp. The strongest peak of energy loss can lie far higher. Over 8 eV ε₁ often grazes zero, so the plasmon can be many eV wide, and another zero could have counted. Its energy hasn't been tested against measurement."], "caution": "The crystal's structure or ground state is in some doubt; see the notes after the results.", "values": {"unscreened_plasma_energy_of_free_electrons_eV": 2.83, "least_unscreened_plasma_energy_over_polarisations_eV": 2.58, "polarisation_of_plasmon_and_onset": "along c", "lowest_plasmon_eV": 11.1, "interband_onset_eV": null, "reflectance_percent": {"450 nm": 52, "550 nm": 54, "633 nm": 54, "650 nm": 53}, "permittivity_at_633_nm": {"ε1": 10, "ε2": 26}, "dip_in_reflectance": {"wavelength_nm": 410, "reflectance_percent": 43}, "interband_ε2": {"0.5 eV": 24, "0.75 eV": 25, "1 eV": 25, "1.25 eV": 27, "1.5 eV": 22, "2 eV": 26, "3 eV": 12, "5 eV": 10}, "colour_CIELAB": {"L*": 79, "a*": -3, "b*": 3, "C*": 4}, "sunlight_absorbed_by_an_opaque_piece_percent": 47, "daylight_through_a_10_nm_film_percent": 17, "width_of_hyperbolic_range_eV": 0.0, "absorption_of_a_small_sphere_in_water_um2_per_um3": {"400 to 700 nm": 13, "700 to 1350 nm": 4.1}, "mean_interband_ε2_from_800_to_2500_nm": 25}, "structure": {"cell": {"a": 4.184, "c": 4.262}, "sites": [["Ti", "2e", 0, 0.5, 0.5], ["Nb", "1a", 0, 0, 0], ["Au", "1c", 0.5, 0.5, 0], ["C", "1b", 0, 0, 0.5]], "relaxed_in": "r²SCAN", "starting_structure": "a calculated one from the Alexandria database"}, "ground_state": {"method": "r²SCAN", "program": "dft", "energy_above_hull_meV_per_atom": 75, "magnetic_order": "ferromagnetic"}, "notes_on_the_results": {"notes": ["The free electrons' plasma energy is 2.83 eV (2.6 across c and 3.3 along c). The plasmon is given for light polarised along c, where the crystal conducts best. That polarisation's ε₁ first rises through zero at 0.57 eV, but with an ε₂ of 30 that is too damped to count as a plasmon. The lowest zero that is sharp, or has little loss, is the plasmon at 11.10 eV.", "Up to 8 eV, the mean ε₂ of the transitions between bands has local peaks of 27 at 1.2 eV, 25 at 2.2 eV and 14 at 6.1 eV. For light polarised along c, the ε₂ of the transitions between bands is already over 1 at 0.3 eV, the lowest energy that is looked at, so no onset is given. A clear window, in which it stays under 1 just above the plasmon, is looked for only where the plasmon lies under 5 eV.", "Between 0.5 and 5 eV, a small sphere of it in water absorbs with its most prominent peak at 3.71 eV, where its cross-section for each volume is 36 μm² per μm³ and ε is 0.17 + 8.3i for the polarisation that absorbs most. The sphere's plasmon needs ε₁ near −3.5 and a small ε₂.", "From 3.31 eV to 3.69 eV, ε₁ is negative for one polarisation and positive for another, and that is the widest of several such stretches. But to count as hyperbolic it has to be larger in size than ε₂ in both, and no such range is 0.05 eV wide. Within that stretch it comes nearest at 3.42 eV, where ε is −1.3 + 13i across c and 1.6 + 15i along c.", "The remaining notes are on the crystal's structure and ground state.", "DFT often gives a metal weak moments that the real one lacks, so this one's may not be real."]}, "run_times": {"this_property": ["r²SCAN single point with independent-particle optics (5 atoms, 1,134 k-points, 567-point k-mesh for the optics, 70 bands, k·p interpolation between the k-points, spin-polarised): 34 s on 4 vCPUs (AMD EPYC)."]}}